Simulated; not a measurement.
{"formula": "Cd2BeO3", "space_group": "Cmc2_1", "property": "point defect", "of": {"defect": "interstitial Cd"}, "method": {"name": "HSE06 supercell at one k-point, with the atoms held where r²SCAN left them after a search in PBEsol, and corrected for its size", "program": "VASP 6.6.1, with our DFT code for the band gap and the permittivities, and pydefect 0.10.1 for the correction"}, "notes": ["Charges from +2 to 0 were calculated, in a supercell of 72 atoms whose images lie 9.9 Å apart. There, at one mean-value k-point, away from Γ, VASP relaxed six defect structures with PBEsol, and then, with r²SCAN, the best at each charge that the defect held. A relaxation stops, often at its first step in the second functional, once it is predicted to gain under 4 meV more in the first or 8 meV in the second, and that gain is counted. One that runs out of steps may have up to 50 meV left. The size correction (after Kumagai and Oba) uses a static permittivity of 9.6 to 14.1 by axis.", "Only its likeliest places were calculated, so a lower one may have been missed. Only the nearest neighbours are listed, so longer bonds may be left out.", "A shallow level's depth isn't the hybrid's own, since the model takes its mass and permittivity from the study in r²SCAN.", "The remaining notes are on the crystal's structure and ground state.", "The gap of an oxide of Zn, Cd, In or tetravalent Sn in r²SCAN is often half the real one."], "caution": "Some of these results are doubtful; see the notes after them.", "values": {"host_band_gap_eV": 2.15, "stable_charges": [2, 1, 0], "further_charges_may_be_stable": true, "transition_levels": [{"charges": "+2/+1", "above_valence_band_eV": 2.03, "below_conduction_band_eV": 0.12, "kind": "shallow donor"}, {"charges": "+1/0", "above_valence_band_eV": 2.12, "below_conduction_band_eV": 0.03, "kind": "shallow donor"}]}, "structure": {"cell": {"a": 10.066, "b": 5.78, "c": 4.972}, "sites": [["Cd", "8b", 0.1554, 0.186, 0], ["Be", "4a", 0, 0.3484, 0.4795], ["O", "4a", 0, 0.4127, 0.1562], ["O", "8b", 0.1367, 0.1936, 0.5453]], "relaxed_in": "r²SCAN", "starting_structure": "a calculated one from the Alexandria database"}, "ground_state": {"method": "r²SCAN", "program": "our DFT code", "energy_above_hull_meV_per_atom": 82, "magnetic_order": "none"}, "notes_on_the_results": {"notes": ["VASP then ran HSE06 on two of the defect's structures and on the perfect cell, with the atoms held. Those are the states that were stable in r²SCAN or might become so, and the hybrid hasn't tested any other charge. The valence-band top is the perfect cell's highest level, moved by r²SCAN's step from its k-point to the true top, and the gap of 2.1 eV is HSE06's by our DFT code.", "As the Fermi level rises through the gap, the defect's charge goes from +2 to +1, then 0. (+2/+1) is shallow: no deeper state of its electron was found, and a hydrogen-like model with a calculated band mass of 0.26 free-electron masses binds it by roughly 0.12 eV. (+1/0) is shallow: no deeper state of its electron was found, and a hydrogen-like model with a calculated band mass of 0.26 free-electron masses binds it by roughly 0.03 eV. No negative state was found to be stable in the gap.", "Counting from the valence-band top, the study from r²SCAN's energies, in the same gap, has (+2/+1) shallow, about 0.12 eV from the conduction-band bottom by a hydrogen-like model; (+1/0) shallow, about 0.03 eV from the conduction-band bottom by a hydrogen-like model.", "At a charge of +2, it has 5 O at 2.15 to 2.42 Å and 2 Be at 2.44 to 2.57 Å.", "In HSE06 some of the charge is in a band at a charge of +1, so that state is left out.", "No run was made at a negative charge, since the search stops where PBEsol shows no level of the defect's own for more electrons, so such a state isn't ruled out.", "These further numbers aren't settled. A state at a charge of +1 isn't counted, since some of the charge is in a band. If it is counted, then by HSE06's own states, at +2 and +1, (+2/+1) lies 0.03 eV inside the conduction band. The energy of so spread an electron depends on the cell. At its one k-point, the perfect crystal's lowest empty level lies 0.78 eV above the conduction-band bottom, and the electron gains up to 0.15 eV by exchange with itself."], "on_the_method": {"known_error": "This sort of defect wasn't checked systematically, but donors' levels deeper than 0.1 eV were 0.3 eV from measured ones on average, and anion vacancies' 0.5 eV."}}, "run_times": {"this_property": ["Our DFT code, r²SCAN single point (12 atoms, 72 k-points): 12 s on 4 vCPUs (Intel Xeon Platinum 8259CL).", "Our DFT code, HSE06 single point with band energies (12 atoms, 150 k-points, bands at 3 k-points): 47 s on 16 vCPUs (AMD EPYC).", "Our DFT code, r²SCAN single point with band energies (12 atoms, 150 k-points, bands at 4 k-points): 7 s on 4 vCPUs (AMD EPYC 9R45).", "Our DFT code, r²SCAN DFPT Γ-point phonons, permittivity and Born charges with their ground state (12 atoms, 160 k-points, further k-points of its own for the field's response): 1.7 min on 16 vCPUs (AMD EPYC).", "pydefect, finite-size charge corrections, 7 runs: 2 to 3 s each on 4 vCPUs, summing to 15 s.", "Its runs, timed or not, include those on the perfect crystal, and the semilocal search for the defect's structures."]}}